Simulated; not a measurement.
{"formula": "RbGdW2O8", "space_group": "C2/c", "property": "band gap and magnetic moments under pressure", "method": {"name": "r²SCAN, from cells of slightly less and more volume with the shape and atoms relaxed, at 0 K", "program": "dft", "known_error": "In our tests of r²SCAN on nine mostly stiff crystals without moments, the gap's dE/d ln V was on average 1.0 eV from the measured one and its dE/dP 7 meV per GPa, though a soft crystal's error per GPa can be many times that, and those tests say nothing of a magnet's slopes."}, "notes": ["The slopes leave out spin–orbit coupling, which can change them.", "The remaining notes are on the crystal's structure and ground state.", "In a wide-gap oxide of Ti, V, Nb, Ta, Mo or W, the gap in r²SCAN is typically 0 to 15% below the measured edge of absorption, by our tests.", "r²SCAN can choose the wrong magnetic order, or give one to a crystal that really has none."], "caution": "Some of these results are doubtful; see the notes after them.", "structure": {"cell": {"a": 10.729, "b": 10.537, "c": 7.604, "beta": 130.53}, "sites": [["Rb", "4e", 0, 0.1977, 0.25], ["Gd", "4e", 0, 0.7726, 0.25], ["W", "8f", 0.1942, 0.499, 0.732], ["O", "8f", 0.0237, 0.3931, 0.9719], ["O", "8f", 0.1301, 0.0785, 0.6939], ["O", "8f", 0.1881, 0.4291, 0.4379], ["O", "8f", 0.2273, 0.1569, 0.1317]], "relaxed_in": "r²SCAN", "starting_structure": "a measured one from the Crystallography Open Database"}, "values": {"gap_slope_with_pressure_meV_per_GPa": null, "gap_slope_with_log_volume_eV": null, "least_direct_gap_slope_with_log_volume_eV": 0.96, "log_moment_slope_with_log_volume": 0.01, "hydrostatic_bulk_modulus_GPa": 98.1}, "ground_state": {"method": "r²SCAN", "program": "dft", "energy_above_hull_meV_per_atom": 0, "band_gap_eV": 4.12, "band_gap_with_spin_orbit_eV": 4.09, "magnetic_order": "antiferromagnetic", "kind_of_order_is_decided_in_this_method": false}, "notes_on_the_results": {"notes": ["With 2% less and more volume (steps of 0.02 in ln V), and the shape and atoms relaxed, in the same magnetic order, the pressure changes by +2.09 and −1.83 GPa, which is a bulk modulus of 98.1 GPa. Each 1% of volume changes a by 0.46%, b by 0.26% and c by 0.44%, and the angles too.", "The r²SCAN gap changes by −30 meV when squeezed and by +21 meV when stretched. Those make no single slope, as the bottom of the conduction bands moves to another k-point when squeezed. The squeezed side alone gives a dE/d ln V of 1.50 eV and the stretched side 1.04, and neither counts as a result.", "The least direct gap changes by −20 meV when squeezed and by +18 meV when stretched, so its dE/d ln V is 0.96 eV and its dE/dP is −9.8 meV per GPa.", "The integral of the spin density's size, which is 0.59 μB per atom, changes by −0.03% when squeezed and by +0.03% when stretched, so d ln m/d ln V is 0.01.", "A slope of under 1 eV in the volume is within the method's error, so even its sign is unsure.", "The remaining notes are on the crystal's structure and ground state.", "Learned potentials relaxed some other structures of this formula and put them higher, and DFT didn't calculate them, so one may still be lower.", "The magnetic order is undecided, since the lowest states are too close to rank with confidence."]}, "run_times": {"this_property": ["r²SCAN relaxation in a fixed cell, 7 runs (24 atoms, 5×5×5 k-mesh, spin-polarised): from 76 s (3 steps) to 2.0 min (6 steps) on 16 vCPUs (AMD EPYC), summing to 12 min.", "r²SCAN single point with band energies, 3 runs (24 atoms, 5×5×5 k-mesh, spin-polarised): from 47 s to 50 s (both of those: bands at 51 k-points) on 16 vCPUs (AMD EPYC), summing to 2.5 min.", "Together these used 3.9 vCPU-hours."]}}